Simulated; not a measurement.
{"material": "amorphous Si₆₇Al₃₃ oxynitride with 37% N", "nominal_atomic_percent": {"Al": 12.95, "N": 22.48, "O": 38.28, "Si": 26.29}, "how_its_cells_were_made": "The learned potential PET-MAD-S 1.6 cooled 6 melts of about 102 atoms (starting temperature 3800 to 4400 K) at 85 to 96 K/ps, with its pressure corrected to DFT's, to 45% of their starting temperature, and then to 300 K in a few ps. VASP, in r²SCAN+rVV10 without spin, then relaxed each glass's atoms and volume at 0 K. Springs kept the hot anions from pairing. So fast a quench leaves more disorder than a real glass has, and the composition may really crystallise or unmix.", "cell": "Number 2 of 6. One cell's values scatter about the glass's.", "atoms_in_the_cell": {"Al": 13, "N": 23, "O": 39, "Si": 27}, "structure": {"method": "A learned potential's quench, last relaxed in r²SCAN+rVV10 by our DFT code.", "cubic_cell_side_angstrom": 10.625, "positions_angstrom": {"Al": [[4.92, 3.9, 7.85], [10.35, 0.59, 2.44], [8.76, 6.25, 1.45], [3.36, 8.13, 0.36], [5.23, 9.31, 7.29], [3.45, 6.4, 2.38], [6.48, 1.81, 7.57], [2.43, 1.32, 3.95], [0.43, 10.0, 4.73], [8.68, 9.19, 3.23], [7.53, 1.49, 4.95], [1.27, 6.44, 8.76], [7.64, 0.67, 1.0]], "N": [[10.57, 9.32, 3.01], [2.4, 8.32, 2.12], [6.25, 3.24, 3.35], [3.64, 2.69, 4.56], [10.47, 7.53, 8.32], [4.41, 5.01, 6.38], [4.53, 6.99, 1.04], [7.96, 6.03, 7.97], [0.27, 10.51, 8.78], [4.27, 5.11, 3.39], [2.39, 10.08, 4.64], [0.8, 9.3, 6.4], [8.68, 9.36, 7.64], [8.77, 2.67, 4.44], [6.71, 3.45, 8.4], [0.5, 1.23, 4.0], [8.53, 4.88, 10.46], [8.56, 10.41, 10.28], [0.85, 5.03, 9.89], [6.16, 10.6, 8.6], [3.58, 10.17, 7.26], [5.26, 7.48, 7.62], [6.36, 9.39, 5.79]], "O": [[8.58, 4.53, 2.35], [4.53, 9.09, 3.56], [4.31, 3.04, 1.3], [7.05, 8.27, 9.38], [2.71, 6.4, 7.89], [0.16, 0.85, 0.81], [7.35, 7.12, 1.04], [4.0, 3.92, 9.35], [3.97, 1.27, 9.68], [9.01, 7.26, 5.87], [2.02, 1.75, 7.74], [8.59, 0.29, 2.46], [6.1, 4.87, 1.32], [10.4, 5.7, 4.3], [6.16, 5.87, 9.62], [2.05, 2.68, 0.01], [10.61, 6.8, 1.41], [7.84, 2.38, 0.91], [2.98, 0.48, 2.47], [10.29, 1.51, 6.57], [5.94, 0.76, 4.11], [1.97, 7.2, 10.34], [0.23, 9.01, 0.36], [8.77, 7.29, 3.16], [0.69, 3.46, 5.35], [10.37, 3.34, 0.99], [4.62, 2.1, 7.43], [3.33, 7.87, 5.92], [2.22, 5.36, 5.06], [5.94, 0.35, 0.73], [4.09, 9.42, 10.13], [8.94, 9.98, 4.93], [10.55, 2.58, 9.02], [6.26, 2.53, 5.76], [7.79, 5.27, 4.62], [6.97, 9.11, 3.15], [2.12, 5.43, 1.78], [7.73, 0.87, 6.58], [10.61, 5.43, 6.88]], "Si": [[3.46, 1.08, 7.94], [0.44, 1.41, 8.01], [3.65, 4.52, 4.89], [3.94, 6.64, 6.91], [7.82, 3.91, 3.73], [8.78, 3.63, 0.9], [6.0, 6.35, 0.67], [0.65, 3.4, 10.25], [10.3, 2.26, 5.09], [2.52, 9.29, 6.17], [7.69, 9.72, 9.03], [1.25, 5.96, 0.59], [10.44, 9.14, 7.78], [0.7, 5.05, 5.45], [5.11, 0.01, 10.06], [5.29, 2.32, 4.46], [5.14, 4.07, 2.31], [7.53, 4.74, 9.12], [8.95, 6.4, 4.49], [3.06, 9.62, 3.12], [7.94, 9.86, 6.24], [9.45, 6.58, 7.33], [3.62, 2.86, 10.47], [5.91, 9.63, 4.16], [6.62, 7.02, 8.46], [0.66, 8.4, 1.79], [10.26, 10.4, 10.37]]}}, "density": {"method": "The volume that VASP's r²SCAN+rVV10 gave after the learned potential's quench.", "known_error": "It was 4% from the measured density (root mean square) in 45 oxide glasses and dense films.", "g_per_cm3": 2.84}, "thermal_conductivity": {"method": "Calculated by the harmonic theory of Allen and Feldman, in r²SCAN+rVV10 without spin, by our plane-wave PAW DFT code. That relaxed the cell's atoms again at its volume, to 0.003 eV/Å, and found its force constants by perturbation theory, at 500 eV and Γ. They were interpolated to 4×4×4 wavevectors, with the long-ranged forces of the Born charges. A mode's diffusivity sums its couplings to the others by the heat flux, and we gave that sum's delta function a Gaussian's standard deviation of 1.6 meV, which is four spacings of the lower half of the modes. The modes have Bose–Einstein statistics, and the structure is frozen at every temperature. Anharmonicity, the long free paths of sound waves, any electrons' heat and a film's interfaces are left out.", "known_error": "It usually reads low, and it failed its check on films. For about 55 bulk oxide glasses at room temperature, it gave a median 0.8 of the measured value, and 0.65 to 1.1 for eight in ten. About a quarter of those were measured as diffusivities, which we multiplied by our own heat capacities. For 19 oxide and nitride films the median was 0.8 too, but that range was 0.5 to 1.6, and it predicted the changes between one laboratory's films no better than assuming none. In–Zn and In–Ga–Zn oxides read 0.45 to 0.75, and no oxide of Hf or Zr could be checked. Other temperatures are nearly unchecked, and the cold values can be much lower still, as Si₃N₄'s was at 100 K.", "cautions": ["Some of these results are doubtful; see the notes after them."], "at_300_k_w_per_m_k": 1.17, "along_x_y_and_z_at_300_k_w_per_m_k": [1.3, 1.11, 1.11], "by_temperature_w_per_m_k": {"100 K": 0.474, "150 K": 0.731, "200 K": 0.923, "250 K": 1.07, "300 K": 1.17, "400 K": 1.32, "500 K": 1.41, "600 K": 1.47}, "notes_on_the_results": {"cautions": ["In this cell, halving or doubling the Gaussian changes the value at 100 K by 11%."]}}, "dielectric_response": {"method": "Perturbation theory in r²SCAN+rVV10 by our DFT code, on a shifted 2×2×2 mesh, with the ions' part from the harmonic modes at Γ. One soft mode can dominate that part in a cell.", "known_error": "These weren't themselves checked against measurements. In 356 oxide cells both constants were a median 2% above those of a method in VASP, whose static constant erred by about 25% against measured oxides. That one was 1.6 to 1.8 times too high for five of nine films with much La or Zr, and only 0.4 to 0.6 of the four highest measured constants, those of Nb₂O₅, SrTa₂O₆, LaLuO₃ and a bismuth borate.", "electronic_dielectric_constant": 3.06, "static_dielectric_constant": 6.83, "mean_born_charges_e": {"Al": 2.75, "N": -2.21, "O": -1.85, "Si": 3.22}}, "run_times": ["r²SCAN+rVV10 relaxation, perturbation theory with a field and Allen–Feldman sums in our DFT code (102 atoms): 393 s on 16 vCPUs (AMD EPYC)."]}